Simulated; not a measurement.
{"formula": "Ba2YCu3O7", "space_group": "Pmmm", "property": "the optical frequencies, with the atoms that move in each", "method": {"name": "lattice dynamics at Γ, starting from the crystal as relaxed in LDA", "program": "our DFT code", "run_in": "LDA", "as_run": ["Our DFT code calculated the vibrations at Γ by perturbation theory in LDA, for the relaxed crystal."], "in_general": "The harmonic frequencies at the zone centre of the primitive cell are calculated in the ground state's own method and magnetic order, for a metal or an insulator. They leave out the longitudinal shift, anharmonicity and the rest of the zone, so they can't show that a crystal is stable. Against 15 or more crystals' measurements, r²SCAN's and HSE06's highest frequency was typically 2 or 3% off, more if soft. Our DFT code gives the force constants, or VASP the forces on displaced atoms, from which our own scripts take them. The scripts impose the crystal's symmetry and the acoustic sum rule, and find the modes."}, "notes": ["Our DFT code calculated the vibrations at Γ by perturbation theory in LDA, for the relaxed crystal."], "values": {"lowest_optical_vibration_at_Γ_in_cm⁻¹": 66, "highest_vibration_at_Γ_without_the_longitudinal_shift_in_cm⁻¹": 598}, "structure": {"cell": {"a": 3.75, "b": 3.815, "c": 11.336}, "sites": [["Ba", "2q", 0, 0, 0.3188], ["Y", "1a", 0, 0, 0], ["Cu", "1h", 0.5, 0.5, 0.5], ["Cu", "2t", 0.5, 0.5, 0.1495], ["O", "1d", 0.5, 0, 0.5], ["O", "2r", 0, 0.5, 0.1231], ["O", "2s", 0.5, 0, 0.124], ["O", "2t", 0.5, 0.5, 0.3379]], "relaxed_in": "LDA", "starting_structure": "a measured one from the Crystallography Open Database"}, "notes_on_the_results": {"notes": ["Optical vibrations at Γ in cm⁻¹, each with the element that has the largest share of its kinetic energy: 66 (81% Ba), 79 (84% Ba), 80 (33% Y), 83 (32% Y), 123 (80% Ba), 128 (41% Ba), 132 (82% O), 142 (66% Cu), 143 (67% Cu), 151 (60% Cu), 153 (80% Cu), 159 (54% Cu), 162 (50% Cu), 177 (50% Y), 182 (51% Y), 199 (53% Y), 225 (92% O), 239 (96% O), 242 (85% O), 280 (83% O), 300 (97% O), 334 (79% O), 348 (84% O), 351 (82% O), 354 (100% O), 362 (86% O), 371 (88% O), 389 (91% O), 416 (99% O), 488 (100% O), 514 (87% O), 545 (88% O), 549 (88% O), 567 (74% O), 594 (86% O), 598 (86% O).", "Each element's frequency in cm⁻¹, if one of its atoms moved in every primitive cell, all in step, with the other atoms held, as a root mean square over sites and directions: Ba 108, Y 171, Cu 244 and O 388. That leaves out the forces between an atom and its own copies, the nearest 3.8 Å away, so an atom that moved alone could be far faster. The root mean square of all the frequencies at Γ, with the three acoustic ones as zero, is 314 cm⁻¹."]}, "run_times": {"this_calculation": ["Our DFT code, LDA DFPT Γ-point phonons with their ground state (13 atoms, 540 k-points): 6.5 min on 16 vCPUs (AMD EPYC)."]}}